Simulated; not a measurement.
{"formula": "Na2CePuS4", "space_group": "P2/m", "property": "orbital make-up of the electronic states", "method": {"name": "r²SCAN, with Löwdin's projections of the states", "program": "our DFT code", "known_error": "In our tests on 61 crystals, our DFT code and VASP agreed within 0.05 eV on a centre and 1 point on a share nine times in ten, but another choice of orbitals often changes a share by 10 to 60% of itself, and typically moves a centre by 0.1 eV, or by 0.3 for an early metal's d and 0.7 for a metal's p."}, "notes": ["Our DFT code projects the states on free atoms' orbitals, made orthogonal by Löwdin's method, and our own script averages over energy, so counts and shares are approximate.", "A shell's centre is the mean energy of the middle 80% of its filled states, over all its element's atoms, and its marks are the means around their 10% and 90% points. Its count includes its share of the bonds, so a formally empty shell has one too.", "In reality the 5f states of Pu are much changed by spin–orbit coupling and by correlation, which are left out, so their figures are only a rough guide.", "The shares of the highest filled and the lowest empty state are means over any states that are degenerate with them. Those within 0.3 eV can differ, since a flatter band nearby can outweigh that state.", "The rest of the states lies in shells that aren't named, such as most elements' outer s, or in no orbital, as between the atoms. Most metals' empty p shells aren't projected on, so their neighbours' counts and shares take in part of that weight.", "The d shells of Ce and Pu are wide enough to take in part of the neighbours' states, so their weight in the filled states can be too high.", "These states are calculated without spin–orbit coupling, which would split Ce 4f.", "The remaining notes are on the crystal's structure and ground state.", "r²SCAN leaves the 4f electron of trivalent Ce at the Fermi level, which can make an insulator a metal. A partly filled 4f shell has several states in r²SCAN, and a calculation can end in one that is up to 0.1 eV per atom above the lowest.", "A partly filled 5f shell has several states in r²SCAN, and a calculation can end in one that is up to 0.1 eV per atom above the lowest, with another gap and another ranking of the magnetic orders.", "r²SCAN puts the filled 5f levels of plutonium too high and the empty ones too low, so the real gap may be much wider than r²SCAN's.", "r²SCAN can choose the wrong magnetic order, or give one to a crystal that really has none."], "caution": "The crystal's structure or ground state is in some doubt; see the notes after the results.", "structure": {"cell": {"a": 7.01, "b": 4.123, "c": 7.172, "beta": 109.87}, "sites": [["Na", "1a", 0, 0, 0], ["Na", "1f", 0, 0.5, 0.5], ["Ce", "1e", 0.5, 0.5, 0], ["Pu", "1g", 0.5, 0, 0.5], ["S", "2m", 0.2659, 0, 0.7519], ["S", "2n", 0.2685, 0.5, 0.2599]], "relaxed_in": "r²SCAN", "starting_structure": "a calculated one from the Alexandria database"}, "values": {"filled_shells": {"Ce 5d": {"electrons_per_atom": 1.7, "centre_eV": null, "lower_mark_eV": null, "upper_mark_eV": -2.7}, "Ce 4f": {"electrons_per_atom": 1.2, "centre_eV": -0.29, "lower_mark_eV": -2.6, "upper_mark_eV": 0.0}, "Pu 6d": {"electrons_per_atom": 2.0, "centre_eV": null, "lower_mark_eV": null, "upper_mark_eV": -2.9}, "Pu 5f": {"electrons_per_atom": 5.3, "centre_eV": -1.17, "lower_mark_eV": -2.7, "upper_mark_eV": -0.6}, "S 3p": {"electrons_per_atom": 4.8, "centre_eV": -3.23, "lower_mark_eV": -4.3, "upper_mark_eV": -2.4}}, "shares_within_0.3_eV_of_the_valence_band_top_percent": {"Ce 4f": 98, "Pu 5f": 1}, "shares_within_0.3_eV_of_the_conduction_band_bottom_percent": {"Pu 5f": 87, "S 3p": 6, "Ce 4f": 3, "Ce 5d": 2, "Pu 6d": 1, "the rest": 2}, "shares_of_the_highest_filled_state_percent": {"Ce 4f": 99, "Pu 5f": 1}, "shares_of_the_lowest_empty_state_percent": {"Pu 5f": 87, "Ce 4f": 5, "Ce 5d": 3, "S 3p": 3, "Pu 6d": 1, "the rest": 2}}, "ground_state": {"method": "r²SCAN", "program": "our DFT code", "energy_above_hull_meV_per_atom": 1, "magnetic_order": "antiferromagnetic"}, "notes_on_the_results": {"notes": ["Part of Ce 5d lies far down, among the s bands, which pull its lower mark down to −12.6 eV, and can pull its centre too, which comes out at −4.49 eV, so neither is given as a value.", "Part of Pu 6d lies far down, among the s bands, which pull its lower mark down to −13.0 eV, and can pull its centre too, which comes out at −5.30 eV, so neither is given as a value.", "Energies are from the valence-band top, and states are counted down to −12 eV, or −17 for Ce 5d, Pu 6d and S 3p. A shell may have gaps between its marks, so its centre is a mean and needn't be a level. Weight in a distant band can pull a mark far out, and the centre too.", "The remaining notes are on the crystal's structure and ground state.", "The ground state's moments on plutonium are the spins alone, without the orbital moments that spin–orbit coupling brings. The real moments on plutonium, and their order, may be quite different, or they may vanish."]}, "run_times": {"this_property": ["Our DFT code, r²SCAN single point with density of states (16 atoms, 5×5×5 k-mesh, 9×9×9 k-mesh for the density of states, spin-polarised): 9.0 min on 16 vCPUs (AMD EPYC)."]}}